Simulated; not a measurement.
{"series": "a proton that crosses the interface in a stack of SiO₂ on the polar faces of 4H-SiC", "what_changes": "the site", "about": "These values are gathered from the members' own records, and the series may have further members that aren't given here. A pair of members is compared in the methods that have both. The methods disagree on it if two put it in opposite orders, each by more than any stated margin, and it's otherwise too close to tell if one is within that margin. Signs are counted likewise. A percentage is null where the mean size is within the margin. Agreement between methods doesn't show that they're right.", "quantities": [{"quantity": "the barrier from the start, in eV", "methods_and_checks": ["Plane-wave PAW DFT, with waves that fade out about a cutoff of 510 eV and end at 561, the one k-point (¼, ¼, ¼) and 0.01 eV of Gaussian smearing. A learned potential proposed each route, and r²SCAN and HSE06 each relaxed its ends and its elastic band, unless a member's note says otherwise. The other hybrids are single points on HSE06's path, and the other functionals on r²SCAN's. Each member has its own lowest route, so the partner atoms can differ, as well as what the series changes. A route has a start and an end. Each is this route's own local minimum, with the reactants or the products side by side, and their lowest form can lie well under it. Against 10 measured activation energies of H₂'s reaction with dangling bonds and of the H's loss, with zero-point terms, HSE06 was 0.35 eV off on average (16% of their size). That missed our marks, but beat predicting no change between like cases. The others' mean misses were: HISS 0.36 eV (17%), r²SCAN 0.39 eV (18%). At the Si and Ge of a channel, its barriers counted from H₂ in the gas were on average 0.33 eV too low (21%), and its energies to free an H atom 0.48 eV too high (18%). Some of the measured barriers count from H₂ dissolved in the oxide, which could move that first error by 0.1 eV (6%) either way. Those are all in Si, SiGe, SiC or SiO₂, and no other material's, passivant's or step's energy was checked."], "members": [{"member": "one of the stack's own O atoms, at O222, 0.9 Å into the amorphous SiO₂ from interface 1, the Si face, (0001), of 4H-SiC under SiO₂", "HSE06": 0.58, "HISS": 0.71, "r²SCAN": 0.63}, {"member": "one of the stack's own O atoms, at O253, 0.9 Å into the amorphous SiO₂ from interface 1, the Si face, (0001), of 4H-SiC under SiO₂", "note": "In r²SCAN another route's start, with the reactants placed otherwise, lies 0.07 eV under this one's, so the barrier from there is that much higher.", "HSE06": 0.44, "HISS": 0.61, "r²SCAN": 0.48}, {"member": "one of the stack's own O atoms, at O275, 2.5 Å into the amorphous SiO₂ from interface 2, the C face, (000-1), of 4H-SiC under SiO₂", "note": "In HSE06 and r²SCAN H283 starts on C7 alone, and not midway in a bond. In HSE06 and r²SCAN an atom over 5 Å away moves by over 0.4 Å between the ends, so the energies may include a change in the stack itself.", "HSE06": 1.65, "HISS": 1.96, "r²SCAN": 1.57}], "agreement": {"margin": 0.05, "all methods": {"on_each_member's_sign": {"agree": 3, "disagree": 0}, "on_each_pair's_order": {"agree": 3, "disagree": 0}}, "HISS against HSE06": {"on_each_member's_sign": {"agree": 3, "disagree": 0}, "on_each_pair's_order": {"agree": 3, "disagree": 0}, "mean_difference": 0.203, "mean_absolute_difference_as_percent_of_the_mean_size": 22.8, "mean_absolute_difference_in_changes_between_members_as_percent_of_their_mean_size": 14.9}, "r²SCAN against HSE06": {"on_each_member's_sign": {"agree": 3, "disagree": 0}, "on_each_pair's_order": {"agree": 3, "disagree": 0}, "mean_difference": 0.00333, "mean_absolute_difference_as_percent_of_the_mean_size": 6.4, "mean_absolute_difference_in_changes_between_members_as_percent_of_their_mean_size": 10.7}}}, {"quantity": "the reverse barrier, in eV", "methods_and_checks": ["Plane-wave PAW DFT, with waves that fade out about a cutoff of 510 eV and end at 561, the one k-point (¼, ¼, ¼) and 0.01 eV of Gaussian smearing. A learned potential proposed each route, and r²SCAN and HSE06 each relaxed its ends and its elastic band, unless a member's note says otherwise. The other hybrids are single points on HSE06's path, and the other functionals on r²SCAN's. Each member has its own lowest route, so the partner atoms can differ, as well as what the series changes. A route has a start and an end. Each is this route's own local minimum, with the reactants or the products side by side, and their lowest form can lie well under it. Against 10 measured activation energies of H₂'s reaction with dangling bonds and of the H's loss, with zero-point terms, HSE06 was 0.35 eV off on average (16% of their size). That missed our marks, but beat predicting no change between like cases. The others' mean misses were: HISS 0.36 eV (17%), r²SCAN 0.39 eV (18%). At the Si and Ge of a channel, its barriers counted from H₂ in the gas were on average 0.33 eV too low (21%), and its energies to free an H atom 0.48 eV too high (18%). Some of the measured barriers count from H₂ dissolved in the oxide, which could move that first error by 0.1 eV (6%) either way. Those are all in Si, SiGe, SiC or SiO₂, and no other material's, passivant's or step's energy was checked."], "members": [{"member": "one of the stack's own O atoms, at O222, 0.9 Å into the amorphous SiO₂ from interface 1, the Si face, (0001), of 4H-SiC under SiO₂", "HSE06": 1.58, "HISS": 1.71, "r²SCAN": 1.55}, {"member": "one of the stack's own O atoms, at O253, 0.9 Å into the amorphous SiO₂ from interface 1, the Si face, (0001), of 4H-SiC under SiO₂", "note": "In r²SCAN another route's start, with the reactants placed otherwise, lies 0.07 eV under this one's, so the barrier from there is that much higher.", "HSE06": 1.17, "HISS": 1.25, "r²SCAN": 1.11}, {"member": "one of the stack's own O atoms, at O275, 2.5 Å into the amorphous SiO₂ from interface 2, the C face, (000-1), of 4H-SiC under SiO₂", "note": "In HSE06 and r²SCAN H283 starts on C7 alone, and not midway in a bond. In HSE06 and r²SCAN an atom over 5 Å away moves by over 0.4 Å between the ends, so the energies may include a change in the stack itself.", "HSE06": 1.86, "HISS": 2.04, "r²SCAN": 1.77}], "agreement": {"margin": 0.05, "all methods": {"on_each_member's_sign": {"agree": 3, "disagree": 0}, "on_each_pair's_order": {"agree": 3, "disagree": 0}}, "HISS against HSE06": {"on_each_member's_sign": {"agree": 3, "disagree": 0}, "on_each_pair's_order": {"agree": 3, "disagree": 0}, "mean_difference": 0.13, "mean_absolute_difference_as_percent_of_the_mean_size": 8.5, "mean_absolute_difference_in_changes_between_members_as_percent_of_their_mean_size": 14.5}, "r²SCAN against HSE06": {"on_each_member's_sign": {"agree": 3, "disagree": 0}, "on_each_pair's_order": {"agree": 3, "disagree": 0}, "mean_difference": -0.06, "mean_absolute_difference_as_percent_of_the_mean_size": 3.9, "mean_absolute_difference_in_changes_between_members_as_percent_of_their_mean_size": 8.7}}}, {"quantity": "the reaction energy, in eV", "methods_and_checks": ["Plane-wave PAW DFT, with waves that fade out about a cutoff of 510 eV and end at 561, the one k-point (¼, ¼, ¼) and 0.01 eV of Gaussian smearing. A learned potential proposed each route, and r²SCAN and HSE06 each relaxed its ends and its elastic band, unless a member's note says otherwise. The other hybrids are single points on HSE06's path, and the other functionals on r²SCAN's. Each member has its own lowest route, so the partner atoms can differ, as well as what the series changes. A route has a start and an end. Each is this route's own local minimum, with the reactants or the products side by side, and their lowest form can lie well under it. Against 10 measured activation energies of H₂'s reaction with dangling bonds and of the H's loss, with zero-point terms, HSE06 was 0.35 eV off on average (16% of their size). That missed our marks, but beat predicting no change between like cases. The others' mean misses were: HISS 0.36 eV (17%), r²SCAN 0.39 eV (18%). At the Si and Ge of a channel, its barriers counted from H₂ in the gas were on average 0.33 eV too low (21%), and its energies to free an H atom 0.48 eV too high (18%). Some of the measured barriers count from H₂ dissolved in the oxide, which could move that first error by 0.1 eV (6%) either way. Those are all in Si, SiGe, SiC or SiO₂, and no other material's, passivant's or step's energy was checked."], "members": [{"member": "one of the stack's own O atoms, at O222, 0.9 Å into the amorphous SiO₂ from interface 1, the Si face, (0001), of 4H-SiC under SiO₂", "HSE06": -1.0, "HISS": -1.0, "r²SCAN": -0.93}, {"member": "one of the stack's own O atoms, at O253, 0.9 Å into the amorphous SiO₂ from interface 1, the Si face, (0001), of 4H-SiC under SiO₂", "note": "In r²SCAN another route's start, with the reactants placed otherwise, lies 0.07 eV under this one's, so the barrier from there is that much higher.", "HSE06": -0.73, "HISS": -0.64, "r²SCAN": -0.63}, {"member": "one of the stack's own O atoms, at O275, 2.5 Å into the amorphous SiO₂ from interface 2, the C face, (000-1), of 4H-SiC under SiO₂", "note": "In HSE06 and r²SCAN H283 starts on C7 alone, and not midway in a bond. In HSE06 and r²SCAN an atom over 5 Å away moves by over 0.4 Å between the ends, so the energies may include a change in the stack itself.", "HSE06": -0.21, "HISS": -0.08, "r²SCAN": -0.2}], "agreement": {"margin": 0.05, "all methods": {"on_each_member's_sign": {"agree": 3, "disagree": 0}, "on_each_pair's_order": {"agree": 3, "disagree": 0}}, "HISS against HSE06": {"on_each_member's_sign": {"agree": 3, "disagree": 0}, "on_each_pair's_order": {"agree": 3, "disagree": 0}, "mean_difference": 0.0733, "mean_absolute_difference_as_percent_of_the_mean_size": 11.3, "mean_absolute_difference_in_changes_between_members_as_percent_of_their_mean_size": 16.5}, "r²SCAN against HSE06": {"on_each_member's_sign": {"agree": 3, "disagree": 0}, "on_each_pair's_order": {"agree": 3, "disagree": 0}, "mean_difference": 0.06, "mean_absolute_difference_as_percent_of_the_mean_size": 9.3, "mean_absolute_difference_in_changes_between_members_as_percent_of_their_mean_size": 11.4}}}]}